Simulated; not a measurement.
{"formula": "BaCu2Ag", "space_group": "R-3m", "property": "relaxed structure and formation energy", "method": {"name": "r²SCAN", "program": "dft", "known_error": "On alloys and other crystals with few anions or none in our tests, it missed measured formation enthalpies by 0.05 eV per atom and volumes by 1.5% on average. Its competing phases and elements may have used any of our builds. Put on one zero, their energies agreed within 0.13 meV per atom in nine of ten, but about one magnetic run in fifty ended in another state."}, "notes": ["A learned potential took the relaxation's first steps, and DFT finished it. No distortion of lower symmetry was looked for, except any that an order of spins or orbitals brings, so the crystal may be unstable against one.", "The hull is built from a list of measured and predicted phases of these elements, in the same method. Most of those were relaxed by a learned potential and then loosely by DFT, which in a few left the potential's cell as it was.", "In our tests the cohesive energies of 22 transition metals missed by 0.4 eV per atom on average, and a compound carries its elements' errors in proportion.", "The states at the Fermi level are averaged over about 0.1 eV.", "The formation energy is relative to bcc Ba, fcc Cu and fcc Ag.", "Our list of phases has no other structure of this formula, so none was compared."], "values": {"formation_energy_eV_per_atom": -0.046, "energy_above_hull_meV_per_atom": 87, "cohesive_energy_eV_per_atom": 3.22, "band_gap_eV": 0.0, "states_at_fermi_level_per_eV_per_atom": 0.41, "unenhanced_sommerfeld_coefficient_mJ_per_K2_per_mol_of_atoms": 0.97, "density_g_per_cm3": 6.58, "volume_Å3_per_atom": 23.47, "magnetic_order": "none", "dimensions_of_bonding": 3, "is_polar": false, "nearest_neighbours_Å": {"Cu–Ag": 2.6, "Ba–Cu": 3.09}, "neighbours": {"Ba": "8 Cu (2 at 3.09 and 6 at 3.50 Å, the nearest two 180° apart) and 6 Ag at 3.75 Å", "Cu": "3 Ag at 2.60 Å, 3 Cu at 2.67 Å and 4 Ba (1 at 3.09 and 3 at 3.50 Å)", "Ag": "6 Cu at 2.60 Å and 6 Ba at 3.75 Å [icosahedron]"}, "lowest_mixture_of_other_formulas": [{"formula": "BaAg", "space_group": "Pnma", "share_of_atoms": 0.5, "formation_energy_eV_per_atom": -0.267, "structure_is_from": "the Materials Project"}, {"formula": "Cu", "share_of_atoms": 0.5}], "energy_above_that_mixture_meV_per_atom": 87}, "structure": {"cell": {"a": 4.456, "c": 16.377}, "sites": [["Ba", "3a", 0, 0, 0], ["Cu", "6c", 0, 0, 0.1888], ["Ag", "3b", 0, 0, 0.5]], "relaxed_in": "r²SCAN", "before_relaxation": {"source": "a calculated one from the Alexandria database", "space_group": "R-3m", "cell": {"a": 4.513, "c": 16.513}, "sites": [["Ba", "3a", 0, 0, 0], ["Cu", "6c", 0, 0, 0.1905], ["Ag", "3b", 0, 0, 0.5]]}}, "notes_on_the_results": {"notes": ["No lower state came from starting with parallel spins."]}, "run_times": {"relaxation_and_ground_state": ["The learned potential PET-MAD, first guess at the structure, which DFT may not use (4 atoms): 9 s on 4 vCPUs (Intel Xeon).", "r²SCAN single point, 4 runs (4 atoms): from 6 s to 11 s (both of those: 320 k-points, spin-polarised, light settings) on 4 vCPUs (Intel Xeon), summing to 32 s.", "r²SCAN relaxation (4 atoms, 500 k-points, 4 steps): 8 s on 4 vCPUs (Intel Xeon).", "r²SCAN relaxation (4 atoms, 2,560 k-points, 4 steps): 18 s on 16 vCPUs (Intel Xeon).", "r²SCAN single point with band energies (4 atoms, 675 k-points, bands at 264 k-points): 9 s on 4 vCPUs (AMD EPYC).", "Together these used 8.7 vCPU-minutes."]}}